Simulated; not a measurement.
{"formula": "SrBi4Fe4TiO15", "space_group": "Cm", "property": "magnetic ground state among collinear orders", "method": {"name": "r²SCAN+U (U = 2.5 eV on Fe and 1.4 eV on Ti)", "program": "dft", "known_error": "On oxides and halides with a U in our tests, it told rightly whether a magnet has a net moment or is an antiferromagnet in 158 of 184, missed measured ordered moments by 0.3 μB on average, and gave an order to 10 of 11 that really have none. Its competing phases and elements may have used any of our builds. Put on one zero, their energies agreed within 0.13 meV per atom in nine of ten, but about one magnetic run in fifty ended in another state."}, "notes": ["The moments are spins alone, and a site's is that within a sphere whose radius is about 0.4 of its atom's shortest bond.", "A label such as Fe1 counts that element's sites, in the structure's order.", "The values with spin–orbit coupling rest on a further run, with no atom moved and the spins started along c. All the others leave it out.", "In our tests on oxides, the gap in r²SCAN with a U missed measured ones by 0.5 eV on average, and was about as often too wide as too narrow.", "With spin–orbit coupling a gap in r²SCAN+U is usually too narrow, so it needn't be nearer the real one than the gap without."], "caution": "Some of these results are doubtful; see the notes after them.", "structure": {"cell": {"a": 5.363, "b": 26.678, "c": 4.736, "beta": 92.77}, "sites": [["Sr", "2a", 0.0071, 0, -0.0858], ["Bi", "4b", 0.0333, 0.3996, 0.8565], ["Bi", "4b", 0.0328, 0.2009, 0.8597], ["Fe", "4b", -0.0173, 0.0988, 0.4375], ["Fe", "4b", 0.4782, 0.1998, 0.4329], ["Ti", "2a", 0.4802, 0, 0.441], ["O", "2a", 0.4925, 0, 0.0679], ["O", "4b", 0.2194, 0.152, 0.5638], ["O", "4b", 0.2226, 0.3514, 0.5663], ["O", "4b", 0.2288, 0.2502, 0.569], ["O", "4b", 0.2284, 0.4501, 0.5747], ["O", "4b", 0.2425, 0.05, 0.5405], ["O", "4b", 0.4342, 0.4023, 0.0481], ["O", "4b", 0.4435, 0.2011, 0.0427]], "relaxed_in": "r²SCAN+U (U = 2.5 eV on Fe and 1.4 eV on Ti)", "starting_structure": "a calculated one from the Materials Project"}, "values": {"magnetic_order": "antiferromagnetic", "kind_of_order_is_decided_in_this_method": true, "net_moment_μB_per_formula_unit": 0.0, "site_moments_μB": {"Fe1": [3.79, -3.79], "Fe2": [3.76, -3.76], "O5": [0.08, -0.08], "O6": [0.1, -0.1], "O7": [0.21, -0.21], "O8": [0.2, -0.2]}, "with_spin_orbit": {"sizes_of_spin_moments_μB": {"Fe": 3.77, "O": {"from": 0.0, "to": 0.21}}}, "without_it_on_the_same_k_points": {"sizes_of_spin_moments_μB": {"Fe": 3.77, "O": {"from": 0.0, "to": 0.21}}}, "list_of_orders": [{"order": "the ground state's order (spins opposed in all of the Fe2–Fe2 pairs at 3.80 Å, all of the Fe1–Fe2 pairs at 3.80 Å, all at 3.82 Å, none of the Fe1–Fe1 pairs at 4.77 Å and all at 5.24 Å)", "energy_meV_per_magnetic_atom": -102}, {"order": "spins opposed in all of the Fe2–Fe2 pairs at 3.80 Å, all of the Fe1–Fe2 pairs at 3.80 Å, all at 3.82 Å, none of the Fe1–Fe1 pairs at 4.77 Å and none at 5.24 Å", "energy_meV_per_magnetic_atom": -102}, {"order": "spins opposed in all of the Fe2–Fe2 pairs at 3.80 Å, all of the Fe1–Fe2 pairs at 3.80 Å, all at 3.82 Å, all of the Fe1–Fe1 pairs at 4.77 Å and all at 5.24 Å", "energy_meV_per_magnetic_atom": -100}, {"order": "parallel spins", "energy_meV_per_magnetic_atom": 0}]}, "ground_state": {"method": "r²SCAN+U", "program": "dft", "energy_above_hull_meV_per_atom": 23}, "notes_on_the_results": {"notes": ["By their coarse meshes of k-points, the list's energies can be several meV off.", "The crystal's relaxation moved far from the starting structure.", "Spins are opposed in all of the Fe1–Fe2 pairs at 3.78 Å and in all of the Fe2–Fe2 pairs at 3.79 Å. The spins form alternating (010) layers, 2.7 to 5.3 Å apart. The pairs that O bridges at over 140° are Fe–O–Fe at 3.79 Å (142 to 144°) and 3.82 Å (144°), all opposed.", "This is the lowest state found from 28 collinear starts. The list's distances and energies, per Fe, are from rougher runs with fewer k-points, on the structure relaxed from parallel spins. With the two compared states relaxed and with the full k-points, this state lies 109 meV per Fe below parallel spins. The list leaves out further states, from −99 up."]}}